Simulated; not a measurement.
{"formula": "Ag2SnSiTe4", "space_group": "Fmm2", "property": "Seebeck coefficient against doping and temperature", "of": {"carriers": "holes"}, "method": {"name": "Boltzmann equation at a constant relaxation time, on HSE06's bands with spin–orbit coupling, as our own script fitted them to its levels and r²SCAN's", "program": "The DFT code and BoltzTraP2 26.3.1", "known_error": "In our tests on 16 doped crystals with gaps under 1 eV in r²SCAN, it missed 66 measured coefficients by 20 μV/K in the median, and nine in ten by under 70."}, "notes": ["BoltzTraP2 interpolated the bands from 651 k-points that symmetry leaves distinct, and misses further points near the edges by about 1 meV.", "Each mass is that of one parabolic band with as many holes and the same conductivity or Seebeck coefficient. Those are of the holes alone, and count the undoped crystal's own among them.", "The values without an axis are for grains of all orientations side by side.", "While one sign of carrier conducts, the coefficient depends on how the relaxation time changes with energy, and not on its length. The second set of values has scattering in proportion to the density of states, which in doped crystals missed measurements by more, nearly always falling short, and sometimes had the wrong sign.", "The highest power factor is sought among the dopings of 10¹⁷ to 10²¹ per cm³ that give the coefficient the carriers' own sign, and leave the Fermi level within 0.5 eV of the gap.", "Doping only moves the Fermi level in the static crystal's bands, which is crude at 10²¹ per cm³. Phonon drag and polarons are left out, and whether the crystal can be so doped or so heated isn't calculated.", "The remaining notes are on the crystal's structure and ground state.", "r²SCAN+rVV10 puts Cu's and Ag's filled d levels too high, so such a compound's gap is typically 0.6 to 1.1 eV too narrow, and can close."], "caution": "Some of these results are doubtful; see the notes after them.", "values": {"net_doping_per_cm3": [1e+18, 1e+19, 1e+20, 1e+21], "seebeck_coefficient_microvolt_per_K": {"300 K": [495, 300, 131, 48], "600 K": [601, 406, 220, 84], "900 K": [288, 461, 277, 112]}, "seebeck_coefficient_with_scattering_by_density_of_states_microvolt_per_K": {"300 K": [427, 235, 72, 8], "600 K": [500, 325, 141, 24], "900 K": [-287, 314, 194, 47]}, "seebeck_coefficient_by_axis_microvolt_per_K": {"a": {"300 K": [496, 303, 140, 49], "600 K": [610, 418, 232, 91], "900 K": [129, 467, 290, 124]}, "b": {"300 K": [498, 302, 130, 52], "600 K": [602, 406, 220, 87], "900 K": [460, 466, 278, 113]}, "c": {"300 K": [486, 291, 124, 33], "600 K": [584, 390, 204, 62], "900 K": [206, 436, 254, 87]}}, "conductivity_over_relaxation_time_1e18_per_ohm_m_s": {"300 K": [0.082, 0.82, 7.8, 54], "600 K": [0.072, 0.71, 6.8, 50], "900 K": [0.11, 0.61, 5.8, 45]}, "conductivity_over_relaxation_time_by_axis_1e18_per_ohm_m_s": {"a": {"300 K": [0.064, 0.64, 6.3, 51], "600 K": [0.06, 0.6, 5.8, 48], "900 K": [0.12, 0.54, 5.2, 44]}, "b": {"300 K": [0.13, 1.3, 12, 84], "600 K": [0.11, 1.1, 11, 79], "900 K": [0.14, 0.94, 9.1, 71]}, "c": {"300 K": [0.055, 0.54, 4.9, 27], "600 K": [0.044, 0.43, 4.0, 24], "900 K": [0.068, 0.34, 3.1, 20]}}, "undoped_seebeck_coefficient_microvolt_per_K": {"600 K": -83, "900 K": -67}, "undoped_seebeck_coefficient_with_scattering_by_density_of_states_microvolt_per_K": {"600 K": -548, "900 K": -373}, "undoped_seebeck_coefficient_by_axis_microvolt_per_K": {"a": {"600 K": -309, "900 K": -216}, "b": {"600 K": 287, "900 K": 182}, "c": {"600 K": -177, "900 K": -136}}, "undoped_conductivity_over_relaxation_time_1e18_per_ohm_m_s": {"600 K": 0.0058, "900 K": 0.1}, "undoped_conductivity_over_relaxation_time_by_axis_1e18_per_ohm_m_s": {"a": {"600 K": 0.0076, "900 K": 0.14}, "b": {"600 K": 0.0057, "900 K": 0.1}, "c": {"600 K": 0.0041, "900 K": 0.07}}, "undoped_carriers_of_each_sign_per_cm3": {"600 K": 3.1e+16, "900 K": 6.5e+17}, "fermi_level_below_the_valence_band_top_eV": {"300 K": [-0.08, -0.02, 0.07, 0.25], "600 K": [-0.22, -0.1, 0.03, 0.24], "900 K": [-0.38, -0.22, -0.03, 0.21]}, "conductivity_mass_in_electron_masses": {"300 K": [0.34, 0.34, 0.36, 0.52], "600 K": [0.39, 0.39, 0.41, 0.56], "900 K": [0.47, 0.47, 0.49, 0.63]}, "seebeck_mass_in_electron_masses": {"300 K": [1.0, 1.0, 1.1, 1.6], "600 K": [1.2, 1.2, 1.2, 1.5], "900 K": [1.3, 1.3, 1.3, 1.4]}, "highest_power_factor_over_relaxation_time_1e10_W_per_m_K2_s": {"300 K": 14, "600 K": 41, "900 K": 63}, "doping_at_that_power_factor_per_cm3": {"300 K": 2e+20, "600 K": 4e+20, "900 K": 5e+20}, "seebeck_coefficient_at_that_power_factor_microvolt_per_K": {"300 K": 109, "600 K": 129, "900 K": 158}, "gap_of_these_bands_eV": 0.7}, "structure": {"cell": {"a": 8.393, "b": 10.128, "c": 11.712}, "sites": [["Ag", "8b", 0.25, 0.25, 0], ["Sn", "4a", 0, 0, 0.2207], ["Si", "4a", 0, 0, 0.7647], ["Te", "8c", 0, 0.2112, 0.6557], ["Te", "8d", 0.2421, 0, 0.8972]], "relaxed_in": "r²SCAN+rVV10", "starting_structure": "a calculated one from the Alexandria database"}, "ground_state": {"method": "r²SCAN+rVV10", "program": "dft", "energy_above_hull_meV_per_atom": 71, "magnetic_order": "none"}, "notes_on_the_results": {"notes": ["The bands are r²SCAN's, corrected by a fit to HSE06's own levels at 37 k-points. Near the edges the fit misses a point that is left out of it by about 4 meV, on average.", "The bands have a gap of 0.70 eV, against a gap of 0.42 eV in r²SCAN with spin–orbit coupling. HSE06 was made self-consistent on a thin k-mesh, which can widen a narrow gap by about 0.05 eV.", "Within 0.3 eV of their top, the valence bands have maxima at Γ (one valley), at a point near k = (0.08, 0.5, 1) (2 valleys, in one spin–orbit branch, 0.01 eV lower), at a point near k = (0.01, 0.51, 0.99) (2 valleys, in one spin–orbit branch, 0.02 eV lower) and at the zone-boundary point k = (1, 0, 0) (one valley, 0.09 eV lower). Here k is in the reciprocal axes of the conventional cell. Valleys with a barrier of under 15 meV between them count as one. Where the coupling parts the spins, a valley that is named for a point may lie beside it.", "The undoped crystal's own electrons and holes change the coefficient by 10 μV/K or more up to 10¹⁸ per cm³ at 900 K, and the second set's often at heavier doping and lower temperature too. Those values hang on the gap, and on giving electrons and holes the same relaxation time.", "The undoped values hang on the gap, and the coefficient above all on the assumption that electrons and holes have the same relaxation time. At 600 K they hold only for a perfect crystal, since a real one's defects can outnumber so few carriers. At 300 K the gap is too wide for the sums to give them."]}, "run_times": {"this_property": ["r²SCAN single point, 2 runs (8 atoms): 12 s (36 k-points) and 27 s (192 k-points) on 4 vCPUs (AMD EPYC).", "r²SCAN single point with band energies, 2 runs (8 atoms, 105 k-points): 20 s (bands at 15 k-points) and 49 s (bands at 95 k-points) on 4 vCPUs (AMD EPYC).", "r²SCAN+SOC single point with band energies, 11 runs (8 atoms, 72 k-points): from 7 s (bands at 9 k-points) to 2.1 min (bands at 116 k-points) on 16 vCPUs, summing to 7.9 min.", "Gaussian-process model of a hybrid's correction to the bands, 3 runs: 2 s each on 4 vCPUs (AMD EPYC), summing to 6 s.", "HSE06+SOC single point with band energies, 2 runs (8 atoms, 16 k-points, light settings): 4.2 min (bands at 18 k-points) and 4.9 min (bands at 12 k-points) on 16 vCPUs (Intel Xeon).", "BoltzTraP2, band interpolation and Boltzmann transport (8 atoms, 12 bands, 651 irreducible k-points): 17 s on 4 vCPUs (AMD EPYC).", "BoltzTraP2, band interpolation and search for valleys (8 atoms, 12 bands, 651 irreducible k-points): 14 s on 4 vCPUs (AMD EPYC).", "Together these used 4.7 vCPU-hours."]}}